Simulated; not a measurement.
{"material": "monolayer SnS₂ on In(101)", "family": "contacts to monolayer semiconductors", "design": {"channel": "SnS2", "contact": "In", "face": null}, "system": "monolayer SnS₂ on In(101)", "channel": "SnS₂", "contact": "In", "contact_structure": "body-centred tetragonal", "contact_face": "(101)", "method": "One unstrained sheet on a slab of the contact, relaxed in r²SCAN+rVV10 by our DFT code, with 0.1 eV of Gaussian smearing, from a structure that the learned potential PET-MAD had chosen and relaxed. The Fermi level and the electrostatic potential are from r²SCAN+rVV10 single points in our DFT code. The work of separation is from r²SCAN+rVV10 single points on the whole and its two parts, in our DFT code. The free sheet's HSE06 band edges, from our DFT code, with corrections for spin–orbit coupling and the k-mesh from r²SCAN+rVV10 in VASP 6.6.1 (our patched build), are placed by the electrostatic potential at the sheet's innermost atoms. The values are the cells' weighted mean. The sheet can shift the work function even of this contact's underside, so that is taken from a single point on each bare slab, with the contact's atoms left in place, in r²SCAN+rVV10 in our DFT code. The change in the vacuum level is counted from that bare underside too, so it includes any change that the sheet makes by moving the contact's top atoms.", "check_against_measurements": {"summary": "Against published spectra of 18 monolayers on clean conductors (such as those of Bruix et al.), hole barriers were 0.20 eV off (root mean square, and 0.64 at worst), and the change from one channel to another 0.13 eV off, while three monolayer transistors' electron barriers (Xing et al. and Liu et al.) were 0.16 to 0.63 eV under the calculated ones. The change from one contact to another is much less sure: in those spectra it was 0.23 eV off, no better than predicting no change (0.20), and in devices, mostly of thicker flakes that were calculated as one sheet, it was 0.34 eV off against 0.42, a gain that rests on one laboratory's series, with only 5 of 14 large calculated changes measured at half their size or more. One more measured contact gave no result, as its relaxation didn't settle. A later comparison, with one spectrum each of MoSSe, WSSe, PtTe₂, phosphorene, arsenene and PbI₂ (such as that of Sakano et al.), was worse: their hole barriers were 0.38 eV off (0.73 for phosphorene), and a change of channel 0.41 eV, against 0.73 for predicting none. Beyond those, only the dichalcogenides of Mo and W, PtSe₂, InSe and GaSe were compared. The other properties, the metallic compounds and most of the other contacts weren't.", "properties": {"electron barrier": {"bar": "missed, with an error of 0.23 eV in a change of contact in spectra, against 0.20 for predicting no change, though it met the bar in devices and, over all the spectra, for a change of channel", "least_change_taken_as_resolved": "0.45 eV"}, "hole barrier": {"bar": "missed, with an error of 0.23 eV in a change of contact in spectra, against 0.20 for predicting no change, though it met the bar in devices and, over all the spectra, for a change of channel", "least_change_taken_as_resolved": "0.45 eV"}}, "failed": {"a barrier's change between two contacts, against spectra": "an error in a change of 0.23 eV, against a bar of 0.40 and 0.20 for predicting no change, though it beat that against devices"}}, "limits": "This is an ideal, clean and static contact to an undoped sheet, unlike a metal that is evaporated straight onto one. The free sheet's edges are moved rigidly, which leaves out the contact's screening of the gap and the mixing of their states. Barriers read from transistors can be far lower. Only pure Fe, Co and Ni have spin, and no charge density wave is looked for, though a contact's free top layer can relax into one. A thin slab's work function and the change in its vacuum level swing with its thickness, and the sheet can settle differently on each slab. Here the two slabs' changes are 0.19 eV apart (4.9% of the work function).", "definitions": "The electron barrier is the sheet's conduction edge less the Fermi level, and the hole barrier the Fermi level less its valence edge. The spacing is between the two facing planes of atoms. The work of separation parts the two without letting either relax.", "free_sheet": {"structure": "1T", "lattice_A": [3.655, 3.655], "ionisation_energy_eV": 7.399, "electron_affinity_eV": 4.935}, "values": {"electron_barrier_eV": 0.155, "hole_barrier_eV": 2.308, "work_function_of_slab_underside_eV": 3.928, "vacuum_level_change_on_adding_sheet_eV": 1.161, "rigid_work_of_separation_J_per_m2": 0.58, "spacing_between_outer_planes_A": 2.737}, "cells": [{"contact_thickness": "4 planes", "contact_strains": [0.028, -0.0139], "area_A2": 115.71, "weight": 0.5, "values": {"electron_barrier_eV": 0.154, "hole_barrier_eV": 2.309, "work_function_of_slab_underside_eV": 3.827, "vacuum_level_change_on_adding_sheet_eV": 1.256, "rigid_work_of_separation_J_per_m2": 0.588, "spacing_between_outer_planes_A": 2.761}, "largest_force_eV_per_A": 0.015, "structure_from_learned_potential": {"cell_A": [[-0.0, 6.331, 0.0], [-18.276, 0.0, 0.0], [0.0, 0.0, 28.05]], "symbols": ["Sn", "S", "S", "Sn", "S", "S", "Sn", "S", "S", "Sn", "S", "S", "Sn", "S", "S", "Sn", "S", "S", "Sn", "S", "S", "Sn", "S", "S", "Sn", "S", "S", "Sn", "S", "S", "In", "In", "In", "In", "In", "In", "In", "In", "In", "In", "In", "In", "In", "In", "In", "In", "In", "In", "In", "In", "In", "In", "In", "In", "In", "In", "In", "In", "In", "In", "In", "In", "In", "In", "In", "In", "In", "In", "In", "In", "In", "In", "In", "In", "In", "In", "In", "In"], "positions_A": [[-21.751, 4.414, 19.596], [-21.766, 6.522, 21.046], [-19.942, 5.453, 18.053], [-23.601, 7.569, 19.587], [-23.587, 9.682, 21.041], [-21.767, 8.619, 18.064], [-18.11, 4.406, 19.58], [-18.111, 6.517, 21.034], [-16.28, 5.457, 18.055], [-19.944, 7.565, 19.581], [-19.932, 9.676, 21.041], [-18.108, 8.632, 18.06], [-14.469, 4.414, 19.592], [-14.45, 6.52, 21.046], [-12.625, 5.464, 18.061], [-16.275, 7.566, 19.587], [-16.286, 9.679, 21.041], [-14.455, 8.616, 18.063], [-10.802, 4.396, 19.583], [-10.797, 6.51, 21.039], [-8.969, 5.449, 18.069], [-12.616, 7.568, 19.584], [-12.631, 9.681, 21.035], [-10.797, 8.624, 18.054], [-7.14, 4.397, 19.589], [-7.146, 6.512, 21.042], [-5.316, 5.465, 18.065], [-8.972, 7.584, 19.595], [-8.973, 9.688, 21.05], [-7.144, 8.625, 18.06], [-12.148, -0.219, 15.135], [-15.017, 1.798, 15.178], [-5.905, -0.198, 15.158], [-9.079, 1.783, 14.991], [-12.03, 2.99, 15.062], [-15.239, 4.956, 15.039], [0.059, -0.151, 15.022], [-3.042, 1.828, 15.147], [-6.104, 2.976, 15.06], [-9.002, 4.996, 15.18], [-18.154, 2.963, 15.144], [-2.892, 4.956, 15.053], [-10.396, 0.0, 12.316], [-13.442, 1.583, 12.316], [-4.304, 0.0, 12.316], [-7.35, 1.583, 12.316], [-10.396, 3.166, 12.316], [-13.442, 4.748, 12.316], [-16.488, 0.0, 12.316], [-1.258, 1.583, 12.316], [-4.304, 3.166, 12.316], [-7.35, 4.748, 12.316], [-16.488, 3.166, 12.316], [-1.258, 4.748, 12.316], [-8.609, 0.0, 9.691], [-11.655, 1.583, 9.691], [-2.517, 0.0, 9.691], [-5.563, 1.583, 9.691], [-8.609, 3.166, 9.691], [-11.655, 4.748, 9.691], [-14.701, 0.0, 9.691], [-17.747, 1.583, 9.691], [-2.517, 3.166, 9.691], [-5.563, 4.748, 9.691], [-14.701, 3.166, 9.691], [-17.747, 4.748, 9.691], [-6.821, 0.0, 7.0], [-9.867, 1.583, 7.0], [-0.729, 0.0, 7.0], [-3.775, 1.583, 7.0], [-6.821, 3.166, 7.0], [-9.867, 4.748, 7.0], [-12.913, 0.0, 7.0], [-15.959, 1.583, 7.0], [-0.729, 3.166, 7.0], [-3.775, 4.748, 7.0], [-12.913, 3.166, 7.0], [-15.959, 4.748, 7.0]]}, "structure_after_dft": {"cell_A": [[-0.0, 6.331, 0.0], [-18.276, 0.0, 0.0], [0.0, 0.0, 28.05]], "symbols": ["Sn", "S", "S", "Sn", "S", "S", "Sn", "S", "S", "Sn", "S", "S", "Sn", "S", "S", "Sn", "S", "S", "Sn", "S", "S", "Sn", "S", "S", "Sn", "S", "S", "Sn", "S", "S", "In", "In", "In", "In", "In", "In", "In", "In", "In", "In", "In", "In", "In", "In", "In", "In", "In", "In", "In", "In", "In", "In", "In", "In", "In", "In", "In", "In", "In", "In", "In", "In", "In", "In", "In", "In", "In", "In", "In", "In", "In", "In", "In", "In", "In", "In", "In", "In"], "positions_A": [[-21.749, 4.423, 19.5], [-21.768, 6.543, 20.935], [-19.928, 5.461, 17.922], [-23.599, 7.569, 19.452], [-23.604, 9.676, 20.915], [-21.761, 8.63, 17.939], [-18.114, 4.404, 19.47], [-18.116, 6.516, 20.922], [-16.286, 5.468, 17.935], [-19.942, 7.568, 19.464], [-19.924, 9.669, 20.936], [-18.105, 8.632, 17.946], [-14.469, 4.412, 19.488], [-14.44, 6.526, 20.943], [-12.629, 5.471, 17.941], [-16.264, 7.575, 19.491], [-16.289, 9.686, 20.942], [-14.45, 8.619, 17.938], [-10.794, 4.402, 19.464], [-10.81, 6.508, 20.929], [-8.969, 5.458, 17.941], [-12.618, 7.571, 19.466], [-12.62, 9.677, 20.922], [-10.806, 8.637, 17.921], [-7.136, 4.404, 19.452], [-7.128, 6.502, 20.921], [-5.313, 5.469, 17.924], [-8.975, 7.591, 19.499], [-8.963, 9.714, 20.936], [-7.143, 8.638, 17.917], [-12.273, -0.014, 15.173], [-15.355, 1.612, 15.186], [-6.234, -0.023, 15.186], [-9.237, 1.599, 15.156], [-12.296, 3.146, 15.168], [-15.319, 4.777, 15.167], [-0.084, -0.006, 15.162], [-3.141, 1.593, 15.17], [-6.158, 3.14, 15.161], [-9.251, 4.753, 15.182], [-18.405, 3.165, 15.184], [-3.159, 4.771, 15.16], [-10.396, 0.0, 12.395], [-13.442, 1.583, 12.395], [-4.304, 0.0, 12.395], [-7.35, 1.583, 12.395], [-10.396, 3.166, 12.395], [-13.442, 4.748, 12.395], [-16.488, 0.0, 12.395], [-1.258, 1.583, 12.395], [-4.304, 3.166, 12.395], [-7.35, 4.748, 12.395], [-16.488, 3.166, 12.395], [-1.258, 4.748, 12.395], [-8.609, 0.0, 9.755], [-11.655, 1.583, 9.755], [-2.517, 0.0, 9.755], [-5.563, 1.583, 9.755], [-8.609, 3.166, 9.755], [-11.655, 4.748, 9.755], [-14.701, 0.0, 9.755], [-17.747, 1.583, 9.755], [-2.517, 3.166, 9.755], [-5.563, 4.748, 9.755], [-14.701, 3.166, 9.755], [-17.747, 4.748, 9.755], [-6.821, 0.0, 7.088], [-9.867, 1.583, 7.088], [-0.729, 0.0, 7.088], [-3.775, 1.583, 7.088], [-6.821, 3.166, 7.088], [-9.867, 4.748, 7.088], [-12.913, 0.0, 7.088], [-15.959, 1.583, 7.088], [-0.729, 3.166, 7.088], [-3.775, 4.748, 7.088], [-12.913, 3.166, 7.088], [-15.959, 4.748, 7.088]]}}, {"contact_thickness": "5 planes", "contact_strains": [0.028, -0.0139], "area_A2": 115.71, "weight": 0.5, "values": {"electron_barrier_eV": 0.156, "hole_barrier_eV": 2.307, "work_function_of_slab_underside_eV": 4.029, "vacuum_level_change_on_adding_sheet_eV": 1.065, "rigid_work_of_separation_J_per_m2": 0.571, "spacing_between_outer_planes_A": 2.714}, "largest_force_eV_per_A": 0.026, "structure_from_learned_potential": {"cell_A": [[-0.0, 6.331, 0.0], [-18.276, 0.0, 0.0], [0.0, 0.0, 30.729]], "symbols": ["Sn", "S", "S", "Sn", "S", "S", "Sn", "S", "S", "Sn", "S", "S", "Sn", "S", "S", "Sn", "S", "S", "Sn", "S", "S", "Sn", "S", "S", "Sn", "S", "S", "Sn", "S", "S", "In", "In", "In", "In", "In", "In", "In", "In", "In", "In", "In", "In", "In", "In", "In", "In", "In", "In", "In", "In", "In", "In", "In", "In", "In", "In", "In", "In", "In", "In", "In", "In", "In", "In", "In", "In", "In", "In", "In", "In", "In", "In", "In", "In", "In", "In", "In", "In", "In", "In", "In", "In", "In", "In", "In", "In", "In", "In", "In", "In"], "positions_A": [[-16.919, -0.351, 22.261], [-16.905, 1.759, 23.723], [-15.082, 0.715, 20.738], [-18.726, 2.828, 22.281], [-18.74, 4.937, 23.729], [-16.918, 3.866, 20.736], [-13.249, -0.349, 22.268], [-13.26, 1.763, 23.723], [-11.428, 0.701, 20.746], [-15.084, 2.819, 22.261], [-15.085, 4.932, 23.713], [-13.251, 3.87, 20.738], [-9.59, -0.349, 22.268], [-9.605, 1.766, 23.719], [-7.774, 0.708, 20.736], [-11.441, 2.829, 22.276], [-11.425, 4.936, 23.728], [-9.6, 3.879, 20.744], [-5.946, -0.332, 22.273], [-5.948, 1.772, 23.729], [-4.116, 0.709, 20.741], [-7.777, 2.812, 22.263], [-7.771, 4.926, 23.721], [-5.944, 3.864, 20.749], [-2.3, -0.347, 22.271], [-2.287, 1.766, 23.725], [-0.466, 0.703, 20.747], [-4.114, 2.811, 22.27], [-4.122, 4.927, 23.723], [-2.291, 3.879, 20.748], [-11.985, 0.286, 17.848], [-15.116, 1.384, 17.83], [-6.039, 0.2, 17.663], [-8.979, 1.401, 17.755], [-12.207, 3.44, 17.748], [-15.183, 4.601, 17.68], [-0.0, 0.26, 17.821], [-3.059, 1.361, 17.739], [-5.988, 3.414, 17.858], [-9.128, 4.528, 17.806], [-18.119, 3.392, 17.753], [-2.869, 4.512, 17.838], [-10.396, 0.0, 14.992], [-13.442, 1.583, 14.992], [-4.304, 0.0, 14.992], [-7.35, 1.583, 14.992], [-10.396, 3.166, 14.992], [-13.442, 4.748, 14.992], [-16.488, 0.0, 14.992], [-1.258, 1.583, 14.992], [-4.304, 3.166, 14.992], [-7.35, 4.748, 14.992], [-16.488, 3.166, 14.992], [-1.258, 4.748, 14.992], [-8.609, 0.0, 12.333], [-11.655, 1.583, 12.333], [-2.517, 0.0, 12.333], [-5.563, 1.583, 12.333], [-8.609, 3.166, 12.333], [-11.655, 4.748, 12.333], [-14.701, 0.0, 12.333], [-17.747, 1.583, 12.333], [-2.517, 3.166, 12.333], [-5.563, 4.748, 12.333], [-14.701, 3.166, 12.333], [-17.747, 4.748, 12.333], [-6.821, 0.0, 9.699], [-9.867, 1.583, 9.699], [-0.729, 0.0, 9.699], [-3.775, 1.583, 9.699], [-6.821, 3.166, 9.699], [-9.867, 4.748, 9.699], [-12.913, 0.0, 9.699], [-15.959, 1.583, 9.699], [-0.729, 3.166, 9.699], [-3.775, 4.748, 9.699], [-12.913, 3.166, 9.699], [-15.959, 4.748, 9.699], [-5.034, 0.0, 7.0], [-8.08, 1.583, 7.0], [-17.218, 0.0, 7.0], [-1.988, 1.583, 7.0], [-5.034, 3.166, 7.0], [-8.08, 4.748, 7.0], [-11.126, 0.0, 7.0], [-14.172, 1.583, 7.0], [-17.218, 3.166, 7.0], [-1.988, 4.748, 7.0], [-11.126, 3.166, 7.0], [-14.172, 4.748, 7.0]]}, "structure_after_dft": {"cell_A": [[-0.0, 6.331, 0.0], [-18.276, 0.0, 0.0], [0.0, 0.0, 30.729]], "symbols": ["Sn", "S", "S", "Sn", "S", "S", "Sn", "S", "S", "Sn", "S", "S", "Sn", "S", "S", "Sn", "S", "S", "Sn", "S", "S", "Sn", "S", "S", "Sn", "S", "S", "Sn", "S", "S", "In", "In", "In", "In", "In", "In", "In", "In", "In", "In", "In", "In", "In", "In", "In", "In", "In", "In", "In", "In", "In", "In", "In", "In", "In", "In", "In", "In", "In", "In", "In", "In", "In", "In", "In", "In", "In", "In", "In", "In", "In", "In", "In", "In", "In", "In", "In", "In", "In", "In", "In", "In", "In", "In", "In", "In", "In", "In", "In", "In"], "positions_A": [[-16.913, -0.344, 22.083], [-16.891, 1.758, 23.554], [-15.074, 0.72, 20.556], [-18.716, 2.838, 22.117], [-18.741, 4.96, 23.549], [-16.893, 3.875, 20.532], [-13.236, -0.342, 22.102], [-13.26, 1.771, 23.56], [-11.418, 0.714, 20.551], [-15.078, 2.82, 22.09], [-15.085, 4.929, 23.54], [-13.255, 3.881, 20.546], [-9.587, -0.343, 22.078], [-9.581, 1.76, 23.538], [-7.775, 0.721, 20.524], [-11.436, 2.834, 22.118], [-11.408, 4.95, 23.562], [-9.604, 3.886, 20.546], [-5.939, -0.322, 22.118], [-5.933, 1.804, 23.545], [-4.112, 0.717, 20.517], [-7.767, 2.82, 22.068], [-7.78, 4.924, 23.538], [-5.939, 3.886, 20.541], [-2.291, -0.343, 22.062], [-2.303, 1.761, 23.525], [-0.452, 0.72, 20.543], [-4.108, 2.821, 22.056], [-4.091, 4.918, 23.531], [-2.277, 3.889, 20.528], [-12.17, 0.038, 17.836], [-15.216, 1.625, 17.816], [-6.041, -0.027, 17.811], [-9.111, 1.574, 17.849], [-12.111, 3.21, 17.82], [-15.159, 4.781, 17.831], [0.044, -0.018, 17.81], [-2.957, 1.563, 17.818], [-6.06, 3.114, 17.818], [-9.048, 4.748, 17.808], [-18.227, 3.165, 17.849], [-3.049, 4.731, 17.829], [-10.396, 0.0, 15.061], [-13.442, 1.583, 15.061], [-4.304, 0.0, 15.061], [-7.35, 1.583, 15.061], [-10.396, 3.166, 15.061], [-13.442, 4.748, 15.061], [-16.488, 0.0, 15.061], [-1.258, 1.583, 15.061], [-4.304, 3.166, 15.061], [-7.35, 4.748, 15.061], [-16.488, 3.166, 15.061], [-1.258, 4.748, 15.061], [-8.609, 0.0, 12.418], [-11.655, 1.583, 12.418], [-2.517, 0.0, 12.418], [-5.563, 1.583, 12.418], [-8.609, 3.166, 12.418], [-11.655, 4.748, 12.418], [-14.701, 0.0, 12.418], [-17.747, 1.583, 12.418], [-2.517, 3.166, 12.418], [-5.563, 4.748, 12.418], [-14.701, 3.166, 12.418], [-17.747, 4.748, 12.418], [-6.821, 0.0, 9.816], [-9.867, 1.583, 9.816], [-0.729, 0.0, 9.816], [-3.775, 1.583, 9.816], [-6.821, 3.166, 9.816], [-9.867, 4.748, 9.816], [-12.913, 0.0, 9.816], [-15.959, 1.583, 9.816], [-0.729, 3.166, 9.816], [-3.775, 4.748, 9.816], [-12.913, 3.166, 9.816], [-15.959, 4.748, 9.816], [-5.034, 0.0, 7.164], [-8.08, 1.583, 7.164], [-17.218, 0.0, 7.164], [-1.988, 1.583, 7.164], [-5.034, 3.166, 7.164], [-8.08, 4.748, 7.164], [-11.126, 0.0, 7.164], [-14.172, 1.583, 7.164], [-17.218, 3.166, 7.164], [-1.988, 4.748, 7.164], [-11.126, 3.166, 7.164], [-14.172, 4.748, 7.164]]}}], "notes_on_the_results": {"notes": ["in the slab's own method the sheet's conduction edge lies at −0.08 eV from the Fermi level, so with 0.1 eV of smearing electrons enter that band and hold the Fermi level there; the electron barrier uses HSE06's edge with its spin–orbit shift, which lies at +0.23 eV from that one"]}, "run_times": ["starting structure from the learned potential PET-MAD, 2 runs (78 to 90 atoms): 49 to 55 s each on 16 vCPUs (AMD EPYC, Intel Xeon).", "r²SCAN+rVV10 relaxation in our DFT code, 2 runs (78 to 90 atoms): 499 to 1,142 s each on 16 vCPUs (AMD EPYC, Intel Xeon).", "r²SCAN+rVV10 single point in our DFT code, 2 runs (78 to 90 atoms): 71 to 101 s each on 60 vCPUs (AMD EPYC).", "r²SCAN+rVV10 single points on the whole and its two parts in our DFT code, 2 runs (78 to 90 atoms): 276 to 316 s each on 16 vCPUs (AMD EPYC).", "single point in r²SCAN+rVV10, in our DFT code, 2 runs (48 to 60 atoms): 56 to 65 s each on 16 vCPUs (AMD EPYC, Intel Xeon)."]}